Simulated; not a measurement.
{"formula": "ScCl3", "space_group": "R-3", "property": "phonon spectrum", "method": {"name": "harmonic phonons by finite displacements in r²SCAN+rVV10", "program": "The DFT code for the forces and phonopy 4.13 for the interpolation, with our own scripts for the force constants and sums", "known_error": "In our tests of r²SCAN on insulators without moments, the highest optical frequency at Γ, without any longitudinal shift, was typically 1.3% from the measured one (91 crystals) and the entropy at 298 K 1.2% (62), with nine in ten within about 6 and 4%, but one soft polar mode was 30% too low."}, "notes": ["The force constants are from frozen waves at 4 distinct wavevectors, on a superlattice that is at least 12 Å across.", "The LO–TO splitting is from Born charges and ε∞ found by perturbation theory with r²SCAN.", "The optical frequencies at Γ are without the shift of the longitudinal modes.", "The sums over the modes are given whether or not the crystal survives to each temperature, and leave out anharmonicity and thermal expansion.", "An instability between the calculated wavevectors could be missed, as could a weak one to a uniform strain.", "The Debye temperature is that of a Debye spectrum with the same mean frequency, and can lie far from the usual one, which rests on the sound waves.", "The dispersion's lines are in the reciprocal axes of the conventional cell, and run from Γ up to the wave that doubles the primitive cell. A point with * is interpolated, which is least sure for the lowest branches, and can make a real mode imaginary. At ζ = 0 the longitudinal modes have their shift for that direction.", "Wavevectors q are in the reciprocal axes of the conventional cell.", "The remaining notes are on the crystal's structure and ground state.", "The gap of a halide in r²SCAN+rVV10 is typically 25 to 35% too narrow, by our tests."], "caution": "Some of these results are doubtful; see the notes after them.", "structure": {"cell": {"a": 6.346, "c": 17.579}, "sites": [["Sc", "6c", 0, 0, 0.1665], ["Cl", "18f", -0.0005, 0.3555, 0.5803]], "relaxed_in": "r²SCAN+rVV10", "starting_structure": "a measured one from the Crystallography Open Database"}, "values": {"has_imaginary_modes": false, "highest_frequency_cm-1": 398, "optical_frequencies_at_gamma_cm-1": [86, 86, 98, 106, 120, 138, 138, 184, 184, 209, 209, 219, 219, 252, 272, 272, 277, 282, 328, 328, 358], "highest_longitudinal_frequency_at_gamma_cm-1": 397, "frequencies_at_zone_boundary_cm-1": {"q = (0, 0, 3/2)": [29, 29, 60, 88, 88, 95, 104, 118, 134, 134, 183, 183, 210, 210, 220, 220, 252, 270, 270, 271, 283, 330, 330, 398], "q = (1/2, 0, 1/2)": [42, 58, 64, 92, 93, 101, 115, 116, 120, 130, 159, 179, 209, 213, 229, 238, 242, 275, 280, 284, 320, 325, 350, 369], "q = (0, 1/2, 1)": [43, 64, 64, 91, 101, 104, 115, 116, 119, 126, 154, 180, 209, 214, 230, 237, 242, 274, 278, 288, 308, 333, 358, 359]}, "dispersion_cm-1": {"(ζ, 0, 0)": {"ζ = 0": [0, 0, 0, 86, 86, 98, 106, 120, 138, 146, 184, 184, 209, 209, 219, 228, 252, 272, 277, 282, 328, 328, 358, 375], "ζ = 3/8*": [35, 42, 76, 86, 95, 99, 108, 109, 127, 137, 159, 179, 210, 213, 228, 236, 244, 276, 279, 284, 319, 329, 351, 371], "ζ = 3/4*": [40, 52, 70, 84, 91, 97, 100, 112, 132, 142, 168, 181, 209, 213, 225, 232, 247, 272, 276, 281, 299, 336, 344, 373], "ζ = 9/8*": [26, 44, 52, 87, 88, 96, 103, 117, 135, 138, 178, 182, 209, 212, 221, 226, 251, 272, 273, 280, 282, 331, 333, 390], "ζ = 3/2": [43, 64, 64, 91, 101, 104, 115, 116, 119, 126, 154, 180, 209, 214, 230, 237, 242, 274, 278, 288, 308, 333, 358, 359]}, "(ζ, ζ, 0)": {"ζ = 0": [0, 0, 0, 86, 86, 98, 106, 120, 138, 146, 184, 184, 209, 209, 219, 228, 252, 272, 277, 282, 328, 328, 358, 375], "ζ = 1/6*": [29, 36, 71, 85, 87, 97, 104, 112, 130, 147, 164, 177, 206, 216, 226, 237, 247, 277, 280, 282, 316, 337, 349, 374], "ζ = 1/4*": [48, 56, 78, 84, 87, 99, 104, 114, 122, 147, 155, 172, 202, 221, 228, 243, 247, 277, 279, 286, 303, 338, 345, 373], "ζ = 1/3*": [62, 65, 82, 82, 92, 95, 102, 102, 130, 147, 151, 171, 199, 225, 226, 246, 250, 276, 278, 289, 295, 336, 346, 371], "ζ = 1/2": [43, 64, 64, 91, 101, 104, 115, 116, 119, 126, 154, 180, 209, 214, 230, 237, 242, 274, 278, 288, 308, 333, 358, 359]}, "(0, 0, ζ)": {"ζ = 0": [0, 0, 0, 86, 86, 99, 106, 120, 138, 138, 184, 184, 209, 209, 219, 219, 252, 272, 272, 277, 282, 328, 328, 397], "ζ = 3/8*": [11, 11, 22, 86, 86, 98, 106, 120, 138, 138, 184, 184, 209, 209, 219, 219, 252, 271, 271, 276, 282, 329, 329, 397], "ζ = 3/4*": [20, 20, 41, 87, 87, 96, 106, 120, 136, 136, 183, 183, 209, 209, 220, 220, 252, 271, 271, 274, 282, 329, 329, 398], "ζ = 9/8*": [26, 26, 55, 88, 88, 95, 105, 119, 135, 135, 183, 183, 210, 210, 220, 220, 252, 270, 270, 272, 283, 330, 330, 398], "ζ = 3/2": [29, 29, 60, 88, 88, 95, 104, 118, 134, 134, 183, 183, 210, 210, 220, 220, 252, 270, 270, 271, 283, 330, 330, 398]}}, "density_of_states": {"bin_width_cm-1": 20, "percent_of_modes": [0, 2, 5, 5, 11, 10, 5, 5, 5, 1, 7, 8, 5, 8, 6, 2, 5, 4, 4, 1]}, "mean_frequency_cm-1": 191, "mean_frequency_by_element_cm-1": {"Sc": 228, "Cl": 179}, "debye_temperature_of_the_mean_frequency_K": 367, "widest_gap_cm-1": 17, "branch_groups": [{"branches": 12, "range_cm-1": [0, 184], "kinetic_energy_percent": {"Cl": 79, "Sc": 21}}, {"branches": 5, "range_cm-1": [199, 253], "kinetic_energy_percent": {"Cl": 89, "Sc": 11}}, {"branches": 7, "range_cm-1": [270, 398], "kinetic_energy_percent": {"Cl": 59, "Sc": 41}}], "zero_point_energy_meV_per_atom": 35.6, "vibrational_free_energy_meV_per_atom": {"50 K": 35, "100 K": 31, "200 K": 13, "298 K": -16, "600 K": -145, "1000 K": -376}, "vibrational_entropy_J_per_K_mol_atoms": {"50 K": 3.9, "100 K": 11.0, "200 K": 23.4, "298 K": 32.2, "600 K": 48.8, "1000 K": 61.4}, "isochoric_heat_capacity_J_per_K_mol_atoms": {"50 K": 6.8, "100 K": 14.2, "200 K": 20.8, "298 K": 22.9, "600 K": 24.4, "1000 K": 24.7}, "isochoric_specific_heat_at_298_K_J_per_g_K": 0.606, "mean_on_site_force_constant_N_per_m": {"Sc": 171, "Cl": 83}, "rms_displacement_along_one_axis_at_298_K_Å": {"Sc": 0.142, "Cl": 0.158}, "rms_displacement_along_one_axis_at_0_K_Å": {"Sc": 0.052, "Cl": 0.062}, "rms_displacement_by_axis_at_298_K_Å": {"Sc": {"c": 0.147, "perpendicular to c": 0.139}, "Cl": {"c": 0.15, "perpendicular to c": 0.161}}}, "measured": ["Measured: heat capacity 22 cal/(mol K) (298 K).", "Measured: heat capacity 92 J/(mol K).", "Measured: heat capacity 91.6 J/(mol K) (298.15 K).", "Measured: standard entropy 30.32 J/(K·mol of atoms) (298 K).", "Measured: standard entropy 121 J/(mol K), or 30.2 J/(K·mol of atoms) (298 K).", "Measured: standard entropy 29 cal/(mol K) (BiI3 type, 298 K)."], "ground_state": {"method": "r²SCAN+rVV10", "program": "dft", "energy_above_hull_meV_per_atom": 0, "magnetic_order": "none"}, "notes_on_the_results": {"notes": ["The zone's boundary is listed only where a wave doubles the cell. The softest mode there has 69% of its kinetic energy on Cl and 31% on Sc, and moves the atoms mostly perpendicular to c.", "The displacements are rough, since they rest on long waves that slide layers, chains or molecules past one another."]}, "run_times": {"this_property": ["r²SCAN+rVV10 single point, 11 runs (8 atoms, 4×4×4 k-mesh): 11 to 21 s each on 4 vCPUs (AMD EPYC), summing to 3.4 min.", "r²SCAN+rVV10 single point, 29 runs (16 atoms, 32 k-points): 8 to 13 s each on 16 vCPUs, summing to 4.8 min.", "r²SCAN DFPT permittivity and Born charges with their ground state (8 atoms, 4×4×4 k-mesh, further k-points of its own for the field's response): 10 s on 16 vCPUs (AMD EPYC).", "phonopy, phonon spectrum and thermal properties from given force constants (8 atoms): 5 s on 4 vCPUs (Intel Xeon).", "phonopy, phonon density of states from given force constants (8 atoms): 3 s on 4 vCPUs (Intel Xeon).", "phonopy, phonon dispersion from given force constants (8 atoms): 2 s on 4 vCPUs (Intel Xeon).", "Together these used 94 vCPU-minutes."]}}